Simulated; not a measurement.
{"formula": "Lu6Cu23", "space_group": "Fm-3m", "property": "plasma frequency and Fermi velocity", "method": {"name": "r²SCAN", "program": "The DFT code and BoltzTraP2 26.3.1", "known_error": "In our tests on 28 metals, its plasma frequencies missed the measured ones by 13% in the median and were mostly too high, most of all in the magnets Fe and FeSn, at 1.7 and 2.6 times the measured."}, "notes": ["BoltzTraP2 interpolated the bands from 2456 irreducible k-points. The sums over the Fermi surface are at 300 K, without spin–orbit coupling. The plasma frequency is Drude's, unscreened. All electrons are taken to have one mean free path λ, which isn't calculated. Correlations that make electrons heavier are left out."], "structure": {"cell": {"a": 11.894}, "sites": [["Lu", "24e", 0.2875, 0, 0], ["Cu", "4a", 0, 0, 0], ["Cu", "24d", 0, 0.25, 0.25], ["Cu", "32f", 0.1219, 0.1219, 0.1219], ["Cu", "32f", 0.327, 0.327, 0.327]], "relaxed_in": "r²SCAN", "starting_structure": "a calculated one from the Materials Project"}, "values": {"plasma_frequency_eV": 3.95, "rms_fermi_velocity_1e5_m_per_s": 3.97, "resistivity_times_mean_free_path_1e-16_ohm_m2": 13.6}, "ground_state": {"method": "r²SCAN", "program": "dft", "energy_above_hull_meV_per_atom": 24, "magnetic_order": "none"}, "notes_on_the_results": {"notes": ["On their own k-mesh, these sums have 0.55 states per eV and atom at the Fermi level."]}, "run_times": {"this_property": ["r²SCAN single point with band energies, 31 runs (29 atoms, 5×5×5 k-mesh): from 21 s (bands at 16 k-points) to 3.3 min (bands at 160 k-points) on 16 vCPUs, summing to 52 min.", "BoltzTraP2, band interpolation and Boltzmann transport, 7 runs (29 atoms): from 3 s (10 bands, 16 irreducible k-points) to 1.8 min (12 bands, 2,456 irreducible k-points) on 4 vCPUs, summing to 2.5 min.", "Together these used 14 vCPU-hours."]}}